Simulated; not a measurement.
{"material": "amorphous Ti₀.₈Hf₀.₂O₂ on monolayer WSe₂", "family": "amorphous insulators on monolayer channels", "design": {"channel": "WSe2", "host": "Ti", "guest": "Hf", "share": 0.2, "nitrogen": 0}, "what": "one periodic stack of amorphous Ti₀.₈Hf₀.₂O₂ and monolayer WSe₂, with two interfaces", "formula": "Hf8Ti32W12H8O84Se24", "method": "A stack is periodic, with one perfect trigonal prismatic sheet of 12 formula units between the two faces of a film of the insulator. The film was melted and quenched alone by the learned potential PET-MAD, with every mass set to 25 u, and four hydrogens on each face, which extra anions balance (two H₂O in an oxide). Restraints kept it within 21 Å, the anions apart, and each hydrogen on an anion near its face. That potential, with D3's dispersion, laid the sheet on the film and set the stack's height. Then r²SCAN+rVV10 relaxed its atoms for up to about eight steps at Γ, and r²SCAN at one other k-point lined up the sheet and the film's middle by the potentials at their atoms. The insulator's edges are medians over 6 cells of the glass alone, which PET-MAD quenched and r²SCAN relaxed. They are from PBE0 with 1/ε∞ of exact exchange, in one snapshot of PET-MAD's zero-point and 300 K vibrations. The sheet is cut from the 2H crystal, as r²SCAN+rVV10 relaxes that. Its edges are the free sheet's in HSE06, each moved as spin–orbit coupling moves r²SCAN's. The code is our DFT code, but for the crystal, the spin–orbit shifts and the glass's ε∞, which are VASP's.", "check_against_measurements": {"summary": "This method failed its check, against 20 barriers for holes by photoemission on MoS₂ and WS₂ of one or more layers. A change of insulator was 1.31 eV off (root mean square), where 0.5 was allowed and predicting no change gives 1.28. The values were 1.0 eV off, and the worst, one each of TiO₂ and ZnO, 2.5 eV. Three changes of channel on silica were 0.95 eV off, against 0.57. Six conduction edges by internal photoemission were from 0.4 eV too low to 1.4 eV too high. These figures are from before hydrogen was tethered to the anions in the melt. The channel's gap, which the barrier for electrons subtracts, is unchecked, as are the density, the permittivity and the bonds.", "properties": {}}, "caveats": ["The barriers rest on the dipoles of the film's faces, which the potential and the assumed amount of hydrogen set, and the standard errors leave that out. The potential feels no long-range field, and nothing keeps a film unpolarised. So a stack's barriers are for the film's middle, between faces whose own can differ by 2 eV. An insulator that is grown on a sheet may meet it quite differently, and its screening of the sheet's gap isn't included.", "A stack has a gap if r²SCAN gives it over 0.3 eV at its one k-point. The others are averaged in, and the mean is unsound if they are the majority.", "By our own rule, a cell is partly crystallised if its cations' strongest Bragg peak is over half a perfect crystal's. Glassy ones have 0.15 to 0.4 of it, and some lie between.", "The hybrid's gaps of these glasses can miss those of real films by about 2 eV either way. Silica's is 9.9 eV against a measured 8.9 (Afanas'ev and Stesmans, 2000).", "The quick quench leaves defects in some films, such as molecules of water, or silicon with under four anions."], "this_stack": {"electron_barrier_ev": 0.174, "hole_barrier_ev": 2.87, "r2scan_gap_at_one_k_point_ev": 1.209}, "mean_of_all_stacks": {"electron_barrier_ev": -0.067, "hole_barrier_ev": 3.11, "percent_with_a_gap": 100.0}, "partly_crystallised": false, "strongest_bragg_peak_of_the_cations": 0.214, "closest_pair_across_without_hydrogen": {"atoms": "Se–O", "angstrom": 2.99}, "hydrogens_on_no_anion": 0, "oxygens_with_two_or_more_hydrogens": 2, "quench_ps": 13.8, "structure_from_learned_potential": {"lattice_angstrom": [[11.424, 0.0, 0.0], [-5.712, 9.894, 0.0], [0.0, 0.0, 22.942]], "sites_fractional": [["W", 0.1679, 0.6772, 0.0613], ["Se", 0.8327, 0.3434, 0.9885], ["Se", 0.8339, 0.3431, 0.1337], ["W", 0.3335, 0.0098, 0.0608], ["Se", 0.0004, 0.6759, 0.9892], ["Se", 0.0008, 0.6776, 0.1338], ["W", 0.1684, 0.177, 0.0602], ["Se", 0.8326, 0.8439, 0.9893], ["Se", 0.8344, 0.8443, 0.1332], ["W", 0.3337, 0.5102, 0.0611], ["Se", 0.0005, 0.1771, 0.9881], ["Se", 0.0026, 0.1795, 0.1315], ["W", 0.4998, 0.8435, 0.0611], ["Se", 0.1682, 0.5111, 0.9883], ["Se", 0.1668, 0.5104, 0.1335], ["W", 0.4996, 0.3426, 0.0617], ["Se", 0.1671, 0.0095, 0.9881], ["Se", 0.1665, 0.0098, 0.1327], ["W", 0.6665, 0.6768, 0.0616], ["Se", 0.3352, 0.3442, 0.9882], ["Se", 0.3329, 0.3428, 0.1336], ["W", 0.8331, 0.0107, 0.0608], ["Se", 0.501, 0.6771, 0.9886], ["Se", 0.5001, 0.6772, 0.1338], ["W", 0.6666, 0.1764, 0.0612], ["Se", 0.3339, 0.8432, 0.9883], ["Se", 0.3336, 0.8439, 0.1338], ["W", 0.8338, 0.5097, 0.0618], ["Se", 0.5005, 0.1772, 0.9886], ["Se", 0.4995, 0.1757, 0.1338], ["W", 0.0007, 0.8438, 0.0608], ["Se", 0.6665, 0.5096, 0.9903], ["Se", 0.6669, 0.51, 0.1342], ["W", 0.0007, 0.3451, 0.0604], ["Se", 0.6666, 0.0102, 0.9884], ["Se", 0.6664, 0.0101, 0.1336], ["Ti", 0.5087, 0.3786, 0.763], ["O", 0.6067, 0.2294, 0.4102], ["O", 0.0115, 0.7799, 0.3582], ["O", 0.626, 0.4482, 0.4464], ["O", 0.1187, 0.2846, 0.8194], ["O", 0.5156, 0.3055, 0.5645], ["O", 0.8434, 0.7471, 0.4315], ["Hf", 0.8564, 0.8267, 0.343], ["Hf", 0.9311, 0.4417, 0.6648], ["O", 0.3213, 0.2444, 0.7637], ["Ti", 0.16, 0.3964, 0.3404], ["Ti", 0.5515, 0.6512, 0.7646], ["Ti", 0.7987, 0.1527, 0.4631], ["O", 0.3421, 0.9193, 0.3225], ["O", 0.6612, 0.1345, 0.5194], ["O", 0.6834, 0.1073, 0.3035], ["O", 0.7025, 0.8162, 0.8072], ["O", 0.3053, 0.3161, 0.6026], ["O", 0.6819, 0.0224, 0.4088], ["Ti", 0.5077, 0.6284, 0.3441], ["Ti", 0.6774, 0.0236, 0.5836], ["O", 0.8333, 0.3408, 0.4699], ["O", 0.3137, 0.5736, 0.3237], ["O", 0.8475, 0.0844, 0.6159], ["Ti", 0.3345, 0.2316, 0.5388], ["O", 0.6708, 0.5747, 0.7511], ["O", 0.8385, 0.8416, 0.6738], ["O", 0.8092, 0.6736, 0.8802], ["Ti", 0.6327, 0.4153, 0.6249], ["O", 0.2064, 0.7695, 0.4155], ["O", 0.3504, 0.352, 0.4826], ["O", 0.7638, 0.9986, 0.5139], ["Ti", 0.8584, 0.8229, 0.8311], ["O", 0.9254, 0.5955, 0.7063], ["O", 0.1681, 0.3946, 0.5426], ["O", 0.421, 0.7392, 0.4869], ["O", 0.0747, 0.5191, 0.3556], ["O", 0.9533, 0.5776, 0.4511], ["Ti", 0.6753, 0.6291, 0.4654], ["Ti", 0.172, 0.291, 0.4646], ["O", 0.7295, 0.3576, 0.6606], ["O", 0.9933, 0.9839, 0.8573], ["O", 0.6911, 0.5954, 0.6364], ["Ti", 0.028, 0.7543, 0.4349], ["O", 0.7816, 0.4504, 0.3481], ["O", 0.508, 0.6497, 0.6864], ["Ti", 0.1519, 0.9171, 0.3023], ["Ti", 0.2751, 0.5717, 0.5041], ["Ti", 0.3774, 0.9846, 0.6374], ["O", 0.5505, 0.0607, 0.6191], ["O", 0.4846, 0.3491, 0.6806], ["O", 0.6684, 0.7256, 0.308], ["O", 0.7531, 0.448, 0.5469], ["Hf", 0.1455, 0.1298, 0.8107], ["O", 0.5599, 0.2585, 0.7804], ["O", 0.3942, 0.1203, 0.4907], ["O", 0.5092, 0.4706, 0.3492], ["Ti", 0.6047, 0.3776, 0.37], ["O", 0.9751, 0.1926, 0.4812], ["O", 0.3181, 0.8782, 0.5578], ["O", 0.2431, 0.0841, 0.2626], ["O", 0.9189, 0.3523, 0.583], ["O", 0.4988, 0.9554, 0.7269], ["O", 0.0755, 0.0809, 0.7297], ["O", 0.0628, 0.0765, 0.6212], ["O", 0.887, 0.2584, 0.3867], ["O", 0.1829, 0.2643, 0.3838], ["O", 0.5899, 0.4275, 0.855], ["Ti", 0.573, 0.6784, 0.6119], ["O", 0.984, 0.8894, 0.2742], ["O", 0.4762, 0.7618, 0.7862], ["O", 0.5907, 0.0426, 0.8265], ["O", 0.8804, 0.0041, 0.357], ["O", 0.1937, 0.0335, 0.3654], ["O", 0.3893, 0.5861, 0.5804], ["O", 0.1494, 0.6159, 0.5267], ["O", 0.2813, 0.8615, 0.7972], ["O", 0.4662, 0.2178, 0.3298], ["Ti", 0.5393, 0.8471, 0.4323], ["O", 0.3446, 0.0633, 0.7025], ["O", 0.0151, 0.2864, 0.2954], ["Ti", 0.2413, 0.4431, 0.6155], ["Ti", 0.1285, 0.3867, 0.7558], ["Ti", 0.2879, 0.1925, 0.3249], ["O", 0.8615, 0.0349, 0.2473], ["Ti", 0.2642, 0.7304, 0.3471], ["Hf", 0.5267, 0.0636, 0.3561], ["Ti", 0.8519, 0.1355, 0.3245], ["O", 0.2112, 0.4714, 0.4369], ["O", 0.1257, 0.8828, 0.4934], ["Ti", 0.0983, 0.9516, 0.5738], ["Hf", 0.2641, 0.194, 0.6762], ["O", 0.4369, 0.4956, 0.7927], ["Ti", 0.9105, 0.4362, 0.3928], ["O", 0.9279, 0.9066, 0.5434], ["O", 0.4522, 0.9568, 0.4345], ["O", 0.5821, 0.6942, 0.4195], ["O", 0.464, 0.7951, 0.3603], ["O", 0.9667, 0.3391, 0.7248], ["Ti", 0.8289, 0.6774, 0.7076], ["Ti", 0.6274, 0.948, 0.7766], ["O", 0.6382, 0.6549, 0.5345], ["Hf", 0.6218, 0.2822, 0.4983], ["Ti", 0.9487, 0.0697, 0.5479], ["Hf", 0.4352, 0.0577, 0.7833], ["Ti", 0.9273, 0.4753, 0.5349], ["O", 0.1446, 0.1356, 0.5154], ["Hf", 0.3162, 0.7525, 0.7462], ["O", 0.79, 0.0286, 0.7339], ["O", 0.1518, 0.5434, 0.6407], ["Ti", 0.1622, 0.7034, 0.6011], ["O", 0.9283, 0.7905, 0.7694], ["O", 0.9758, 0.5969, 0.5974], ["O", 0.1521, 0.7331, 0.2818], ["O", 0.2086, 0.3525, 0.6905], ["O", 0.2876, 0.0825, 0.6001], ["Ti", 0.9078, 0.0149, 0.6843], ["Ti", 0.3147, 0.9364, 0.4849], ["O", 0.2894, 0.075, 0.8435], ["O", 0.1001, 0.8319, 0.6198], ["O", 0.2651, 0.334, 0.2846], ["O", 0.6045, 0.8469, 0.6017], ["O", 0.1969, 0.5621, 0.7694], ["O", 0.2938, 0.7994, 0.6616], ["H", 0.2417, 0.3248, 0.2438], ["H", 0.9211, 0.9948, 0.2505], ["H", 0.0652, 0.651, 0.2813], ["H", 0.89, 0.0902, 0.2123], ["H", 0.2431, 0.9875, 0.8622], ["H", 0.6309, 0.3712, 0.8546], ["H", 0.6639, 0.5202, 0.8625], ["H", 0.8781, 0.6503, 0.8874]]}, "structure_after_r2scan": {"lattice_angstrom": [[11.424, 0.0, 0.0], [-5.712, 9.894, 0.0], [0.0, 0.0, 22.942]], "sites_fractional": [["W", 0.1448, 0.7178, 0.0578], ["Se", 0.8085, 0.3851, 0.9837], ["Se", 0.8098, 0.3841, 0.1298], ["W", 0.3094, 0.0511, 0.0574], ["Se", 0.979, 0.7178, 0.9856], ["Se", 0.9769, 0.7187, 0.13], ["W", 0.143, 0.218, 0.056], ["Se", 0.8085, 0.8826, 0.9833], ["Se", 0.8083, 0.8832, 0.1287], ["W", 0.3092, 0.5506, 0.0569], ["Se", 0.9757, 0.2179, 0.9832], ["Se", 0.975, 0.2185, 0.1272], ["W", 0.4766, 0.8847, 0.0569], ["Se", 0.144, 0.5523, 0.9838], ["Se", 0.1427, 0.5498, 0.1301], ["W", 0.4764, 0.384, 0.0575], ["Se", 0.1435, 0.0513, 0.984], ["Se", 0.141, 0.0517, 0.1292], ["W", 0.642, 0.7169, 0.0569], ["Se", 0.3109, 0.3848, 0.9837], ["Se", 0.3086, 0.3835, 0.1297], ["W", 0.8081, 0.0497, 0.0558], ["Se", 0.4757, 0.7176, 0.9839], ["Se", 0.4756, 0.7173, 0.1298], ["W", 0.6431, 0.2173, 0.0569], ["Se", 0.3097, 0.8848, 0.9844], ["Se", 0.311, 0.885, 0.1304], ["W", 0.8094, 0.551, 0.0574], ["Se", 0.4757, 0.2173, 0.9844], ["Se", 0.477, 0.2173, 0.1301], ["W", 0.9759, 0.8846, 0.0565], ["Se", 0.6422, 0.5504, 0.9851], ["Se", 0.6431, 0.5512, 0.1304], ["W", 0.9763, 0.3861, 0.0561], ["Se", 0.6417, 0.0508, 0.9834], ["Se", 0.6436, 0.0507, 0.1297], ["Ti", 0.5115, 0.3621, 0.7657], ["O", 0.6035, 0.2146, 0.4107], ["O", 0.0312, 0.7888, 0.3619], ["O", 0.6349, 0.437, 0.4473], ["O", 0.121, 0.2704, 0.8209], ["O", 0.517, 0.2926, 0.5657], ["O", 0.8485, 0.7354, 0.431], ["Hf", 0.8669, 0.82, 0.3441], ["Hf", 0.932, 0.4248, 0.6666], ["O", 0.3243, 0.2314, 0.7658], ["Ti", 0.1631, 0.3877, 0.3398], ["Ti", 0.5556, 0.6363, 0.7669], ["Ti", 0.804, 0.1436, 0.4643], ["O", 0.3539, 0.9037, 0.3252], ["O", 0.6661, 0.1256, 0.5206], ["O", 0.6973, 0.0932, 0.3036], ["O", 0.7014, 0.7987, 0.8099], ["O", 0.3069, 0.3027, 0.6045], ["O", 0.6866, 0.0126, 0.4103], ["Ti", 0.514, 0.617, 0.3469], ["Ti", 0.6791, 0.0121, 0.5848], ["O", 0.8363, 0.33, 0.4706], ["O", 0.3247, 0.5612, 0.3236], ["O", 0.8477, 0.0698, 0.6185], ["Ti", 0.3347, 0.2186, 0.5395], ["O", 0.6755, 0.5605, 0.7523], ["O", 0.8233, 0.8218, 0.6697], ["O", 0.8262, 0.6568, 0.8737], ["Ti", 0.6346, 0.3958, 0.6271], ["O", 0.2133, 0.7581, 0.4182], ["O", 0.3538, 0.3372, 0.4826], ["O", 0.7654, 0.9864, 0.5149], ["Ti", 0.8616, 0.809, 0.8298], ["O", 0.9241, 0.5766, 0.7094], ["O", 0.1784, 0.3926, 0.5471], ["O", 0.4329, 0.7459, 0.4955], ["O", 0.0848, 0.5101, 0.3588], ["O", 0.9592, 0.5672, 0.4526], ["Ti", 0.6813, 0.6172, 0.4662], ["Ti", 0.175, 0.2925, 0.47], ["O", 0.7307, 0.3341, 0.6611], ["O", 0.9935, 0.9689, 0.8563], ["O", 0.6979, 0.5774, 0.638], ["Ti", 0.0365, 0.7457, 0.4373], ["O", 0.7918, 0.442, 0.35], ["O", 0.515, 0.635, 0.6879], ["Ti", 0.1566, 0.8993, 0.2971], ["Ti", 0.288, 0.5729, 0.511], ["Ti", 0.379, 0.9737, 0.6401], ["O", 0.5519, 0.0482, 0.6207], ["O", 0.4885, 0.3349, 0.6828], ["O", 0.6762, 0.7194, 0.3126], ["O", 0.7553, 0.4305, 0.5497], ["Hf", 0.1473, 0.1158, 0.8116], ["O", 0.5622, 0.2405, 0.7812], ["O", 0.3956, 0.1053, 0.4934], ["O", 0.5215, 0.4606, 0.3496], ["Ti", 0.6144, 0.3666, 0.3692], ["O", 0.9784, 0.1892, 0.488], ["O", 0.3171, 0.8662, 0.5625], ["O", 0.2662, 0.0467, 0.2473], ["O", 0.9256, 0.3405, 0.5845], ["O", 0.4991, 0.939, 0.7289], ["O", 0.0779, 0.0697, 0.7302], ["O", 0.0608, 0.0607, 0.6223], ["O", 0.8913, 0.2471, 0.3872], ["O", 0.1534, 0.2622, 0.3914], ["O", 0.602, 0.4128, 0.8551], ["Ti", 0.5911, 0.6727, 0.6155], ["O", 0.9928, 0.8779, 0.2732], ["O", 0.4751, 0.7432, 0.7873], ["O", 0.5886, 0.0223, 0.8293], ["O", 0.89, 0.9956, 0.357], ["O", 0.2179, 0.0451, 0.3509], ["O", 0.4047, 0.5784, 0.584], ["O", 0.1533, 0.6093, 0.5306], ["O", 0.2826, 0.8443, 0.8006], ["O", 0.4987, 0.21, 0.3188], ["Ti", 0.5475, 0.8389, 0.4377], ["O", 0.3455, 0.0499, 0.7055], ["O", 0.0218, 0.2874, 0.2927], ["Ti", 0.255, 0.4378, 0.6199], ["Ti", 0.1292, 0.3716, 0.7578], ["Ti", 0.3225, 0.1741, 0.3012], ["O", 0.907, 0.053, 0.2447], ["Ti", 0.275, 0.7206, 0.35], ["Hf", 0.5411, 0.0514, 0.3559], ["Ti", 0.8671, 0.1301, 0.3232], ["O", 0.2355, 0.4828, 0.4441], ["O", 0.1336, 0.874, 0.4944], ["Ti", 0.1003, 0.9407, 0.5752], ["Hf", 0.2672, 0.182, 0.6785], ["O", 0.4429, 0.4813, 0.7961], ["Ti", 0.9186, 0.4258, 0.3947], ["O", 0.9316, 0.8952, 0.5418], ["O", 0.4596, 0.9477, 0.4359], ["O", 0.5803, 0.6774, 0.4244], ["O", 0.4696, 0.7802, 0.3658], ["O", 0.9681, 0.3187, 0.7246], ["Ti", 0.8302, 0.6621, 0.707], ["Ti", 0.6255, 0.9292, 0.7788], ["O", 0.6505, 0.6445, 0.5364], ["Hf", 0.6225, 0.2705, 0.499], ["Ti", 0.951, 0.0575, 0.55], ["Hf", 0.4361, 0.041, 0.7865], ["Ti", 0.9306, 0.4627, 0.537], ["O", 0.1463, 0.1269, 0.5185], ["Hf", 0.3149, 0.736, 0.7487], ["O", 0.7896, 0.0093, 0.7362], ["O", 0.158, 0.5336, 0.6432], ["Ti", 0.1613, 0.6911, 0.6046], ["O", 0.9307, 0.7897, 0.764], ["O", 0.975, 0.5809, 0.6009], ["O", 0.1578, 0.7202, 0.284], ["O", 0.2195, 0.3456, 0.6938], ["O", 0.2889, 0.0695, 0.603], ["Ti", 0.9047, 0.9961, 0.6859], ["Ti", 0.3228, 0.9225, 0.4876], ["O", 0.2899, 0.0587, 0.8443], ["O", 0.0928, 0.817, 0.6212], ["O", 0.2696, 0.3078, 0.2853], ["O", 0.6094, 0.8368, 0.6039], ["O", 0.1935, 0.5463, 0.772], ["O", 0.2882, 0.7889, 0.6659], ["H", 0.2717, 0.3346, 0.2448], ["H", 0.9509, 0.9977, 0.2501], ["H", 0.0723, 0.6366, 0.2821], ["H", 0.9695, 0.1317, 0.2215], ["H", 0.2457, 0.9729, 0.8647], ["H", 0.6451, 0.3587, 0.8537], ["H", 0.6749, 0.5062, 0.863], ["H", 0.898, 0.6363, 0.8779]]}, "definitions": "The barrier for holes is the channel's valence edge less the insulator's, and that for electrons is the insulator's conduction edge less the channel's. By our own rule, the glass's valence edge passes over one filled level for every 20 anions, which in oxides usually puts it 0.2 to 0.7 eV under the highest, and with nitrogen can put it further. Its conduction edge passes over up to as many empty levels that are spread over fewer than ten atoms.", "run_times": ["r²SCAN and HSE06 on the channel in our DFT code, 2 runs (3 to 12 atoms): 24 to 45 s each on 16 vCPUs (AMD EPYC, Intel Xeon).", "melt, quench and vibrations of the glass with PET-MAD, 6 runs (105 atoms): 1,801 to 2,863 s each on 4 vCPUs (AMD EPYC).", "r²SCAN relaxation of the glass in our DFT code, 6 runs (105 atoms): 238 to 705 s each on 16 vCPUs (AMD EPYC, Intel Xeon).", "levels of the glass in our DFT code, once with HSE06 and twice with dielectric-dependent PBE0, 6 runs (105 atoms): 349 to 1,155 s each on 16 vCPUs (AMD EPYC, Intel Xeon).", "melt and quench of the film with PET-MAD, 16 runs (132 atoms): 1,188 to 2,340 s each on 4 vCPUs (AMD EPYC, Intel Xeon).", "relaxation of the sheet on the film with PET-MAD and D3, 16 runs (168 atoms): 568 to 807 s each on 4 vCPUs (AMD EPYC).", "r²SCAN+rVV10 relaxation of the stack in our DFT code, 16 runs (168 atoms): 85 to 200 s each on 16 vCPUs (AMD EPYC, Intel Xeon)."]}